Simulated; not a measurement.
{"series": "Permittivity and gap: perovskite SrTiO₃ with n times 1 Ge for Ti, in the lowest arrangement found, stress-free", "what_changes": "the share", "about": "These values are gathered from the members' own records, and the series may have further members that aren't given here. A pair of members is compared in the methods that have both. The methods disagree on it if two put it in opposite orders, each by more than any stated margin, and it's otherwise too close to tell if one is within that margin. Signs are counted likewise. A percentage is null where the mean size is within the margin. Agreement between methods doesn't show that they're right.", "quantities": [{"quantity": "1000 over the mean static permittivity", "methods_and_checks": [{"for": ["n = 0"], "about": "DFT in VASP at 0 K, in small ordered cells, from structures that the learned potential PET-MAD proposed. Each functional has its own relaxations. A ferroelectric cell's permittivity is that of one frozen domain. So a dopant or strain that makes it more polar can lower it here, and yet raise it at room temperature, by bringing the Curie point nearer. No such permittivity has a check against measurements. Of the checks against measurements that bear on such cells, r²SCAN+rVV10 passed 2 and missed 2, as the members' records say. Undoped SrTiO₃ is slightly ferroelectric here in r²SCAN+rVV10 and PBEsol, but not in the LDA, so a change that undoes this can raise its permittivity. The real crystal isn't polar even when cold, because of its ions' quantum motion, which is left out here."}, {"for": ["n = 1 in 8 formula units, Sr₈Ti₇GeO₂₄", "n = 1 in 4 formula units, Sr₄Ti₃GeO₁₂"], "about": "DFT in VASP at 0 K, in small ordered cells, from structures that the learned potential PET-MAD proposed. Each functional has its own relaxations. A ferroelectric cell's permittivity is that of one frozen domain. So a dopant or strain that makes it more polar can lower it here, and yet raise it at room temperature, by bringing the Curie point nearer. No such permittivity has a check against measurements. Of the checks against measurements that bear on such cells, r²SCAN+rVV10 passed 2 and missed 3, as the members' records say. It missed the check of changes with doping and alloying. A doped cell is one arrangement in one shape of cell, either of which can decide the sign of a change. Undoped SrTiO₃ is slightly ferroelectric here in r²SCAN+rVV10 and PBEsol, but not in the LDA, so a change that undoes this can raise its permittivity. The real crystal isn't polar even when cold, because of its ions' quantum motion, which is left out here."}], "members": [{"member": "n = 0", "note": "By formal charges, its ions' shifts give a polarisation in µC/cm² of 8.6 in r²SCAN+rVV10, 13.5 in PBEsol and 0 in the LDA. Its own record lists a doubt.", "r²SCAN+rVV10": 1.5, "PBEsol": 3.1, "LDA": 1.5}, {"member": "n = 1 in 8 formula units, Sr₈Ti₇GeO₂₄", "note": "By formal charges, its ions' shifts give a polarisation in µC/cm² of 0 in r²SCAN+rVV10, 2.7 in PBEsol and 0 in the LDA. Its own record lists a doubt.", "r²SCAN+rVV10": 2.0, "PBEsol": 0.8, "LDA": 4.0}, {"member": "n = 1 in 4 formula units, Sr₄Ti₃GeO₁₂", "r²SCAN+rVV10": 7.0, "PBEsol": 4.7, "LDA": 9.4}], "agreement": {"margin": 0.3, "all methods": {"on_each_member's_sign": {"agree": 3, "disagree": 0}, "on_each_pair's_order": {"agree": 2, "disagree": 1}}, "PBEsol against r²SCAN+rVV10": {"on_each_member's_sign": {"agree": 3, "disagree": 0}, "on_each_pair's_order": {"agree": 2, "disagree": 1}, "mean_difference": -0.633, "mean_absolute_difference_as_percent_of_the_mean_size": 48.6, "mean_absolute_difference_in_changes_between_members_as_percent_of_their_mean_size": 70.9}, "LDA against r²SCAN+rVV10": {"on_each_member's_sign": {"agree": 3, "disagree": 0}, "on_each_pair's_order": {"agree": 3, "disagree": 0}, "mean_difference": 1.47, "mean_absolute_difference_as_percent_of_the_mean_size": 41.9, "mean_absolute_difference_in_changes_between_members_as_percent_of_their_mean_size": 43.6}}}, {"quantity": "the permittivity between fields of ±1 MV/cm along the most polarisable axis", "methods_and_checks": [{"for": ["n = 0"], "about": "DFT in VASP at 0 K, in small ordered cells, from structures that the learned potential PET-MAD proposed. Each functional has its own relaxations. Of the checks against measurements that bear on such cells, r²SCAN+rVV10 passed none and missed 1, as the members' records say."}, {"for": ["n = 1 in 8 formula units, Sr₈Ti₇GeO₂₄", "n = 1 in 4 formula units, Sr₄Ti₃GeO₁₂"], "about": "DFT in VASP at 0 K, in small ordered cells, from structures that the learned potential PET-MAD proposed. Each functional has its own relaxations. Of the checks against measurements that bear on such cells, r²SCAN+rVV10 passed none and missed 1, as the members' records say. A doped cell is one arrangement in one shape of cell, either of which can decide the sign of a change."}], "members": [{"member": "n = 0", "note": "The field switches it in r²SCAN+rVV10 and PBEsol. Its own record lists a doubt.", "r²SCAN+rVV10": 239.0, "PBEsol": 267.0, "LDA": 195.0}, {"member": "n = 1 in 8 formula units, Sr₈Ti₇GeO₂₄", "note": "The field switches it in PBEsol. Its own record lists a doubt.", "r²SCAN+rVV10": 172.0, "PBEsol": 198.0, "LDA": 153.0}, {"member": "n = 1 in 4 formula units, Sr₄Ti₃GeO₁₂", "r²SCAN+rVV10": 111.0, "PBEsol": 129.0, "LDA": 97.9}], "agreement": {"margin": 5.8, "all methods": {"on_each_member's_sign": {"agree": 3, "disagree": 0}, "on_each_pair's_order": {"agree": 3, "disagree": 0}}, "PBEsol against r²SCAN+rVV10": {"on_each_member's_sign": {"agree": 3, "disagree": 0}, "on_each_pair's_order": {"agree": 3, "disagree": 0}, "mean_difference": 24.0, "mean_absolute_difference_as_percent_of_the_mean_size": 13.8, "mean_absolute_difference_in_changes_between_members_as_percent_of_their_mean_size": 7.8}, "LDA against r²SCAN+rVV10": {"on_each_member's_sign": {"agree": 3, "disagree": 0}, "on_each_pair's_order": {"agree": 3, "disagree": 0}, "mean_difference": -25.4, "mean_absolute_difference_as_percent_of_the_mean_size": 14.6, "mean_absolute_difference_in_changes_between_members_as_percent_of_their_mean_size": 24.1}}}, {"quantity": "the gap, in eV", "methods_and_checks": [{"for": ["n = 0"], "about": "DFT in VASP at 0 K, in small ordered cells, from structures that the learned potential PET-MAD proposed. Each functional has its own relaxations, but for the hybrids and any G₀W₀, which are on the r²SCAN+rVV10 structures. Of the checks against measurements that bear on such cells, HSE06 passed 1 and missed none, as the members' records say."}, {"for": ["n = 1 in 8 formula units, Sr₈Ti₇GeO₂₄", "n = 1 in 4 formula units, Sr₄Ti₃GeO₁₂"], "about": "DFT in VASP at 0 K, in small ordered cells, from structures that the learned potential PET-MAD proposed. Each functional has its own relaxations, but for the hybrids and any G₀W₀, which are on the r²SCAN+rVV10 structures. Of the checks against measurements that bear on such cells, HSE06 passed 1 and missed none, as the members' records say. A doped cell is one arrangement in one shape of cell, either of which can decide the sign of a change."}], "members": [{"member": "n = 0", "note": "Its own record lists a doubt.", "r²SCAN+rVV10": 2.38, "PBEsol": 2.12, "LDA": 1.98, "HSE06": 3.49, "dielectric-dependent hybrid": 3.42}, {"member": "n = 1 in 8 formula units, Sr₈Ti₇GeO₂₄", "note": "Its own record lists a doubt.", "r²SCAN+rVV10": 2.36, "PBEsol": 2.02, "LDA": 2.03, "HSE06": 3.49, "dielectric-dependent hybrid": 3.46}, {"member": "n = 1 in 4 formula units, Sr₄Ti₃GeO₁₂", "r²SCAN+rVV10": 2.35, "PBEsol": 2.01, "LDA": 2.04, "HSE06": 3.49, "dielectric-dependent hybrid": 3.54}], "agreement": {"margin": 0.02, "all methods": {"on_each_member's_sign": {"agree": 3, "disagree": 0}, "on_each_pair's_order": {"agree": 0, "disagree": 2, "too_close_to_tell": 1}}, "PBEsol against r²SCAN+rVV10": {"on_each_member's_sign": {"agree": 3, "disagree": 0}, "on_each_pair's_order": {"agree": 1, "disagree": 0, "too_close_to_tell": 2}, "mean_difference": -0.313, "mean_absolute_difference_as_percent_of_the_mean_size": 13.3, "mean_absolute_difference_in_changes_between_members_as_percent_of_their_mean_size": null}, "LDA against r²SCAN+rVV10": {"on_each_member's_sign": {"agree": 3, "disagree": 0}, "on_each_pair's_order": {"agree": 0, "disagree": 1, "too_close_to_tell": 2}, "mean_difference": -0.347, "mean_absolute_difference_as_percent_of_the_mean_size": 14.7, "mean_absolute_difference_in_changes_between_members_as_percent_of_their_mean_size": null}, "HSE06 against r²SCAN+rVV10": {"on_each_member's_sign": {"agree": 3, "disagree": 0}, "on_each_pair's_order": {"agree": 0, "disagree": 0, "too_close_to_tell": 3}, "mean_difference": 1.13, "mean_absolute_difference_as_percent_of_the_mean_size": 47.7, "mean_absolute_difference_in_changes_between_members_as_percent_of_their_mean_size": null}, "dielectric-dependent hybrid against r²SCAN+rVV10": {"on_each_member's_sign": {"agree": 3, "disagree": 0}, "on_each_pair's_order": {"agree": 0, "disagree": 1, "too_close_to_tell": 2}, "mean_difference": 1.11, "mean_absolute_difference_as_percent_of_the_mean_size": 47.0, "mean_absolute_difference_in_changes_between_members_as_percent_of_their_mean_size": null}}}]}